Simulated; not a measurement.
{"formula": "CaTaAsO6", "space_group": "P-31c", "property": "large polarons", "method": {"name": "r²SCAN, by Fröhlich's model and Feynman's solution of it, from the band masses, the Born charges and the vibrations at Γ", "program": "dft", "known_error": "In our tests on six simple semiconductors and halides, the electrons' coupling lay within 20% of the value that follows from measurements in five (listed by Devreese, arXiv:cond-mat/0004497) and was half of it in CuCl (whose measured phonon we took from memory), and holes, edges of d or f bands and compounds of Pb, Bi or Po weren't tested."}, "notes": ["Spin–orbit coupling is left out. Where an edge is made of the levels of Ta or As, other than s levels, it can change that carrier's mass severalfold, and the other values change with the mass.", "Masses are in electron masses, at the polar phonons' energy from each band edge, and α is the Fröhlich coupling. The model leaves out short-range forces, which can trap a carrier whatever its α.", "The remaining notes are on the crystal's structure and ground state.", "In a wide-gap oxide of Ti, V, Nb, Ta, Mo or W, the gap in r²SCAN is typically 0 to 15% below the measured edge of absorption, by our tests."], "values": {"electron_frohlich_coupling": 2.98, "electron_polaron_binding_meV": 204, "electron_polaron_mass_m_e": 1.7, "hole_frohlich_coupling": null, "hole_polaron_binding_meV": null, "hole_polaron_mass_m_e": null, "mean_longitudinal_polar_phonon_meV": 68}, "structure": {"cell": {"a": 5.094, "c": 9.964}, "sites": [["Ca", "2b", 0, 0, 0], ["Ta", "2c", "1/3", "2/3", 0.25], ["As", "2d", "2/3", "1/3", 0.25], ["O", "12i", 0.0217, 0.3859, 0.6452]], "relaxed_in": "r²SCAN", "starting_structure": "a calculated one from the Alexandria database"}, "ground_state": {"method": "r²SCAN", "program": "dft", "energy_above_hull_meV_per_atom": 76, "magnetic_order": "none"}, "notes_on_the_results": {"notes": ["ε∞ is 3.76 and ε₀ is 14.5, and 1/ε∞ − 1/ε₀, as a mean over directions, is 0.198. The longitudinal polar modes that screen most lie between 38 and 91 meV.", "Electrons, at Γ: the conductivity mass is 0.87, and α uses ⟨√m⟩² = 0.97. Summed over the polar modes, α is 2.98, and with a mean phonon of 66 meV the length √(ħ/2mω) is 7.7 Å. The polaron is bound by 204 meV, and its mass is 1.7. By direction and band, the masses run from about 0.64 to 3.1 or more, so one mass stands for them only roughly.", "Holes, at M: the conductivity mass is 5.2, and α uses ⟨√m⟩² = 6.0. Summed over the polar modes, α is 7.17, and with a mean phonon of 68 meV the length √(ħ/2mω) is 3.1 Å. The polaron is bound by 565 meV, and its mass is 98. The polaron's binding and mass are unsure, since so strongly coupled a carrier may well trap itself and hop, which a large polaron's model doesn't describe. None of these numbers for the holes counts as a value, since in r²SCAN another valley at Γ, or a flat stretch of the band, lies within 0.05 eV of their edge, and the model leaves that out."]}, "run_times": {"this_property": ["r²SCAN DFPT Γ-point phonons, permittivity and Born charges with their ground state (18 atoms, 48 k-points, further k-points of its own for the field's response): 47 s on 16 vCPUs (Intel Xeon).", "r²SCAN single point with band energies, 2 runs (18 atoms, 48 k-points): 10 s (bands at 56 k-points) and 14 s (bands at 98 k-points) on 16 vCPUs (Intel Xeon).", "r²SCAN single point with band energies, 2 runs (18 atoms, 48 k-points, bands at 3 k-points): 9 to 13 s each on 4 vCPUs (Intel Xeon).", "Together these used 20 vCPU-minutes."]}}